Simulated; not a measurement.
{"material": "amorphous SiO₂/largely crystalline HfO₂ with an oxide layer of 75% La and 25% P", "family": "dipole layers between amorphous silica and largely crystalline hafnia", "design": {"dopant": "La", "codopant": "P", "share": 25}, "added_cations_1e14_per_cm2": {"La": 5.44, "P": 1.81}, "method": "Learned potentials made this structure. NEP89 quenched the two films, and PET-MAD relaxed them, and then, with every mass set to 25 u, melted the middle of the stack at 5000 K, held it at 3200 K for 4.5 ps, cooled it to 1400 K in 9 ps and then to 100 K, and relaxed it. r²SCAN at 500 eV (PAW, Γ point, dipole correction) then relaxed it for up to 12 steps, towards 0.12 eV/Å. Atoms tagged 0 stayed where the potentials put them, and those tagged 2 moved as one body. The undoped stacks' and crystalline oxides' values were calculated beforehand in the DFT code, with the same PAW files. A threshold shift is the vacuum step of a blank, which is the same stack with a layer of HfO₂, less this stack's. In trials with P alone, no chain of bonds joined the silica to the hafnia in 3 of 16 cells. The shift of such a cell is that of two separate faces with the oxide between them, and not of a bonded gate stack.", "check_against_measurements": "This method missed its check: for six elements, differences between mean shifts were 0.32 V off, where 0.25 was allowed and predicting no change gives 0.44. That supports a large change's direction, and not its size. The other quantities are unchecked. No measured shift was compared for P.", "limits": "There is no silicon channel, gate metal or fixed charge, and the layer was put at the interface by hand. The potentials have no explicit long-range electrostatics. PET-MAD's energies favour large dipoles more than r²SCAN's do, so it probably exaggerates differences between layers. The slab's free faces can set its gap. The melt's height is fixed by an assumed volume for each oxide, which the added thickness mostly repeats.", "note": "This is one small glass. Its step scatters from glass to glass by 0.6 to 1.2 V, depending on the layer, so only the mean of many is a prediction. A state's shares are as the DFT code divides it among the atoms, and another division would give other shares.", "zero_of_the_shifts": "The blank only adds HfO₂ to HfO₂, which should shift nothing, yet its vacuum step lies 0.26 ± 0.05 V from that of the stack with no layer, for an unknown cause. So the zero of these shifts is unsure by about that much, and those from the blank were mostly more negative than the measured ones.", "threshold_shift_of_all_cells_V": {"mean": -0.515, "standard_error": 0.074, "cells": 128, "mean_from_the_stack_with_no_layer": -0.25}, "r2SCAN": {"vacuum_step_hafnia_less_silica_eV": -0.119, "slab_gap_eV": 4.009, "highest_filled_state_shares": {"Si": 0.01, "O": 0.93, "Hf": 0.04, "La": 0.02, "P": 0.0}, "lowest_empty_state_shares": {"Si": 0.18, "O": 0.67, "Hf": 0.01, "La": 0.14, "P": 0.0}, "threshold_shift_V": -0.842, "largest_force_left_eV_per_angstrom": 0.393, "dopants": {"La": {"effective_coordination_number": 4.56, "oxygen_bond_angstrom": 2.369, "share_of_its_oxygens_on_Si": 0.28, "share_of_its_oxygens_on_Hf": 0.44}, "P": {"effective_coordination_number": 3.92, "oxygen_bond_angstrom": 1.541, "share_of_its_oxygens_on_Si": 0.12, "share_of_its_oxygens_on_Hf": 0.25}}, "Si_O_Si_bridges": 45, "oxygens_on_one_Si": 6, "O_O_bonds": 0}, "structure_from_the_learned_potentials": {"cell_angstrom": [10.5, 10.5, 30.0], "elements": "Si O Si O O Si Si O Si O O O O Si O Si O O O O Si O Si O O Si Si Si O O O O Si O O Si O O O Si O O O Si O Si O O O O O O O Si Si O O O O O O O Si Si Si O Si O O Si O O Hf Hf Hf Hf Hf O O O Hf Hf O Hf Hf O O O O O O Hf O O O O O O Hf Hf O Hf O O O O O O Hf O O O Hf O Hf O Hf Hf O O O O O Hf O Hf O O O O O Hf Hf O Hf Hf O O O O O O O O O O O O La O O La P La P O O O O O O La La O O La", "tags": "1111001010010000000001011110000101010010101000101011001100011111111100112221222221112211211212121111121211121212221211212212121212211221211121221111111111111111111111", "positions_angstrom": [[7.434, 4.888, 9.244], [6.006, 1.47, 15.241], [2.515, 1.54, 10.767], [1.076, 8.774, 12.404], [0.617, 8.298, 5.867], [5.634, 7.336, 8.548], [2.847, 4.498, 11.491], [6.863, 6.361, 8.997], [10.069, 8.55, 11.738], [8.092, 10.269, 7.943], [0.619, 5.64, 6.003], [4.893, 8.034, 9.781], [3.835, 1.949, 5.377], [0.667, 4.243, 6.833], [4.625, 6.351, 7.722], [8.202, 0.136, 6.349], [4.425, 3.103, 7.618], [7.179, 9.641, 5.537], [0.771, 4.534, 8.431], [8.822, 2.155, 8.577], [4.677, 1.736, 8.456], [4.408, 4.186, 11.837], [8.435, 2.931, 7.21], [2.27, 9.139, 10.098], [5.592, 6.546, 11.747], [5.184, 8.036, 11.36], [7.169, 0.641, 14.491], [1.352, 7.004, 6.463], [7.817, 1.752, 6.226], [5.42, 7.312, 5.375], [9.778, 3.491, 6.51], [10.185, 9.146, 10.228], [3.579, 0.453, 6.02], [7.04, 0.799, 12.832], [2.006, 3.444, 6.4], [2.487, 9.296, 11.71], [9.753, 10.49, 5.868], [1.272, 7.04, 8.096], [3.832, 8.512, 12.138], [5.799, 8.831, 5.942], [2.698, 0.411, 11.965], [2.869, 7.014, 5.914], [9.919, 8.769, 15.798], [7.788, 0.97, 8.992], [6.238, 1.427, 8.78], [0.658, 9.84, 6.365], [6.552, 4.297, 10.501], [2.009, 0.063, 5.81], [2.765, 5.245, 9.997], [0.725, 9.852, 7.974], [8.002, 0.482, 10.502], [6.448, 9.014, 11.611], [3.978, 0.544, 7.598], [3.627, 3.347, 6.222], [9.792, 5.647, 11.188], [1.159, 0.966, 10.004], [5.976, 8.555, 7.534], [4.214, 4.76, 5.624], [7.401, 4.099, 7.734], [0.559, 6.317, 10.433], [9.37, 7.083, 11.96], [3.838, 1.711, 9.859], [5.817, 4.947, 11.821], [1.434, 5.808, 9.201], [7.542, 10.164, 11.832], [2.228, 5.297, 12.717], [0.944, 9.897, 9.526], [8.876, 5.117, 9.937], [4.566, 9.791, 5.459], [4.319, 6.324, 6.119], [8.95, 9.537, 12.436], [2.133, 2.987, 11.379], [6.843, 4.431, 23.093], [9.43, 2.678, 24.192], [4.18, 9.68, 24.184], [2.488, 4.361, 19.274], [9.433, 9.677, 24.189], [8.284, 0.931, 24.617], [5.434, 6.179, 22.608], [2.712, 6.18, 22.804], [1.596, 4.431, 23.095], [5.222, 6.136, 20.492], [1.363, 2.595, 18.902], [10.497, 2.595, 20.482], [9.43, 6.176, 24.191], [5.474, 4.433, 24.568], [1.437, 6.22, 19.142], [1.316, 4.338, 20.933], [0.224, 7.933, 24.558], [3.881, 2.89, 18.854], [4.077, 0.946, 20.5], [1.597, 7.931, 23.088], [9.334, 4.436, 20.799], [8.282, 4.431, 24.619], [6.548, 1.034, 20.94], [0.223, 4.426, 24.565], [9.08, 6.109, 18.871], [6.55, 7.89, 20.919], [2.501, 8.042, 19.148], [2.832, 0.976, 18.888], [1.347, 8.062, 20.899], [6.846, 7.926, 23.089], [6.768, 9.57, 14.786], [2.71, 2.683, 22.808], [6.49, 2.83, 18.884], [4.005, 7.794, 20.537], [9.334, 7.947, 20.622], [0.185, 2.673, 22.609], [5.184, 2.732, 20.489], [7.964, 6.177, 22.798], [9.112, 9.748, 18.864], [5.431, 2.689, 22.608], [6.847, 0.931, 23.09], [2.709, 9.681, 22.796], [10.485, 9.738, 20.452], [5.473, 0.932, 24.556], [7.823, 0.971, 19.271], [5.13, 9.618, 20.519], [8.284, 7.923, 24.617], [9.303, 0.923, 20.747], [7.959, 2.682, 22.803], [3.033, 7.934, 24.615], [7.61, 0.713, 17.285], [4.18, 2.682, 24.194], [1.354, 9.767, 18.808], [1.594, 0.93, 23.09], [2.439, 4.861, 17.016], [3.033, 0.929, 24.615], [6.526, 9.702, 19.133], [0.182, 9.682, 22.604], [5.474, 7.931, 24.56], [7.817, 7.86, 19.139], [7.937, 4.437, 19.383], [3.033, 4.434, 24.625], [4.182, 6.181, 24.194], [10.422, 6.221, 20.481], [5.432, 9.676, 22.601], [3.777, 1.04, 17.125], [8.774, 0.829, 14.725], [6.597, 4.383, 20.975], [0.189, 6.176, 22.611], [1.331, 0.916, 20.924], [0.224, 0.926, 24.563], [7.956, 9.678, 22.807], [4.638, 5.638, 16.144], [10.085, 4.482, 12.225], [6.967, 4.235, 15.672], [0.611, 2.886, 14.451], [9.851, 0.197, 16.704], [3.903, 9.556, 18.818], [4.009, 4.484, 20.746], [5.614, 9.891, 16.892], [7.653, 4.394, 14.342], [9.906, 2.061, 12.892], [3.531, 5.985, 17.09], [8.784, 5.437, 14.507], [3.983, 5.847, 18.623], [6.602, 4.916, 13.256], [8.152, 3.124, 13.716], [7.262, 8.053, 17.204], [9.046, 2.697, 18.94], [8.152, 7.735, 15.188], [0.828, 4.981, 14.412], [2.965, 7.422, 17.065], [6.611, 6.075, 19.064], [5.179, 3.042, 16.716]]}, "structure_after_r2SCAN": {"cell_angstrom": [10.5, 10.5, 30.0], "elements": "Si O Si O O Si Si O Si O O O O Si O Si O O O O Si O Si O O Si Si Si O O O O Si O O Si O O O Si O O O Si O Si O O O O O O O Si Si O O O O O O O Si Si Si O Si O O Si O O Hf Hf Hf Hf Hf O O O Hf Hf O Hf Hf O O O O O O Hf O O O O O O Hf Hf O Hf O O O O O O Hf O O O Hf O Hf O Hf Hf O O O O O Hf O Hf O O O O O Hf Hf O Hf Hf O O O O O O O O O O O O La O O La P La P O O O O O O La La O O La", "tags": "1111001010010000000001011110000101010010101000101011001100011111111100112221222221112211211212121111121211121212221211212212121212211221211121221111111111111111111111", "positions_angstrom": [[7.403, 4.877, 9.23], [5.792, 1.24, 15.108], [2.485, 1.582, 10.756], [1.092, 8.773, 12.413], [0.617, 8.298, 5.867], [5.634, 7.336, 8.548], [2.778, 4.527, 11.538], [6.863, 6.361, 8.997], [10.067, 8.561, 11.761], [8.092, 10.269, 7.943], [0.619, 5.64, 6.003], [4.841, 8.054, 9.736], [3.835, 1.949, 5.377], [0.667, 4.243, 6.833], [4.625, 6.351, 7.722], [8.202, 0.136, 6.349], [4.425, 3.103, 7.618], [7.179, 9.641, 5.537], [0.771, 4.534, 8.431], [8.822, 2.155, 8.577], [4.677, 1.736, 8.456], [4.339, 4.13, 11.855], [8.435, 2.931, 7.21], [2.276, 9.173, 10.104], [5.407, 6.513, 11.677], [5.172, 8.043, 11.307], [7.067, 0.511, 14.428], [1.352, 7.004, 6.463], [7.817, 1.752, 6.226], [5.42, 7.312, 5.375], [9.778, 3.491, 6.51], [10.203, 9.149, 10.24], [3.579, 0.453, 6.02], [6.815, 0.578, 12.799], [2.006, 3.444, 6.4], [2.49, 9.338, 11.713], [9.753, 10.49, 5.868], [1.272, 7.04, 8.096], [3.884, 8.625, 12.127], [5.799, 8.831, 5.942], [2.636, 0.463, 11.97], [2.869, 7.014, 5.914], [9.512, 7.741, 15.232], [7.788, 0.97, 8.992], [6.238, 1.427, 8.78], [0.658, 9.84, 6.365], [6.417, 4.273, 10.386], [2.009, 0.063, 5.81], [2.734, 5.254, 10.023], [0.725, 9.852, 7.974], [7.982, 0.472, 10.492], [6.559, 8.848, 11.498], [3.978, 0.544, 7.598], [3.627, 3.347, 6.222], [9.76, 5.656, 11.184], [1.16, 0.996, 9.958], [5.976, 8.555, 7.534], [4.214, 4.76, 5.624], [7.401, 4.099, 7.734], [0.504, 6.325, 10.396], [9.355, 7.097, 11.942], [3.819, 1.742, 9.854], [5.715, 4.929, 11.712], [1.419, 5.811, 9.207], [7.552, 10.096, 11.794], [2.203, 5.39, 12.729], [0.94, 9.914, 9.53], [8.817, 5.083, 9.971], [4.566, 9.791, 5.459], [4.319, 6.324, 6.119], [8.98, 9.582, 12.419], [2.066, 3.01, 11.4], [6.726, 4.456, 22.935], [9.314, 2.703, 24.034], [4.063, 9.705, 24.027], [2.405, 4.432, 19.091], [9.316, 9.702, 24.031], [8.167, 0.956, 24.459], [5.317, 6.204, 22.451], [2.596, 6.205, 22.646], [1.48, 4.456, 22.938], [5.114, 6.174, 20.347], [1.246, 2.704, 18.754], [10.371, 2.636, 20.309], [9.313, 6.202, 24.033], [5.357, 4.459, 24.41], [1.329, 6.234, 18.884], [1.223, 4.416, 20.754], [0.107, 7.958, 24.4], [3.741, 2.901, 18.68], [3.945, 1.012, 20.362], [1.48, 7.956, 22.93], [9.23, 4.453, 20.672], [8.166, 4.456, 24.462], [6.434, 1.049, 20.748], [0.106, 4.451, 24.408], [8.989, 6.119, 18.758], [6.425, 7.903, 20.816], [2.364, 8.082, 19.002], [2.652, 1.029, 18.789], [1.23, 8.044, 20.745], [6.729, 7.951, 22.932], [6.886, 9.41, 14.845], [2.593, 2.708, 22.65], [6.354, 2.873, 18.717], [3.893, 7.812, 20.374], [9.229, 7.949, 20.523], [0.068, 2.698, 22.452], [5.066, 2.762, 20.326], [7.847, 6.202, 22.64], [8.924, 9.729, 18.765], [5.314, 2.714, 22.45], [6.73, 0.956, 22.932], [2.593, 9.706, 22.638], [10.356, 9.759, 20.298], [5.356, 0.957, 24.399], [7.703, 0.995, 19.079], [4.975, 9.657, 20.388], [8.167, 7.949, 24.459], [9.205, 0.947, 20.567], [7.842, 2.707, 22.645], [2.916, 7.959, 24.457], [7.284, 0.644, 17.169], [4.064, 2.707, 24.036], [1.152, 9.71, 18.632], [1.477, 0.955, 22.932], [2.66, 5.024, 16.602], [2.916, 0.954, 24.458], [6.34, 9.627, 18.991], [0.065, 9.707, 22.446], [5.357, 7.956, 24.403], [7.706, 7.878, 19.123], [7.824, 4.459, 19.264], [2.916, 4.459, 24.467], [4.065, 6.206, 24.036], [10.349, 6.221, 20.319], [5.316, 9.701, 22.443], [3.63, 1.004, 17.002], [8.666, 0.801, 14.698], [6.477, 4.411, 20.823], [0.072, 6.201, 22.453], [1.234, 0.93, 20.711], [0.107, 0.951, 24.406], [7.839, 9.703, 22.65], [4.889, 6.177, 16.043], [10.076, 4.516, 12.229], [6.677, 3.996, 15.324], [0.578, 3.237, 14.584], [9.192, -0.808, 16.351], [3.696, 9.641, 18.748], [3.89, 4.522, 20.557], [5.363, 9.796, 16.788], [7.535, 4.122, 14.09], [10.098, 2.181, 13.093], [3.651, 6.194, 16.906], [8.695, 5.056, 14.484], [3.947, 5.897, 18.442], [6.66, 4.978, 13.046], [7.89, 2.891, 13.319], [7.384, 8.089, 17.125], [8.898, 2.732, 18.813], [7.401, 7.069, 15.124], [0.686, 5.394, 14.455], [2.967, 7.59, 16.951], [6.516, 6.12, 18.922], [4.99, 2.861, 16.581]]}, "run_times": ["melt and quench of 2 cells with the learned potential PET-MAD, 64 runs (166 atoms): 2,518 to 6,995 s each on 4 vCPUs (AMD EPYC, Intel Xeon).", "r²SCAN relaxation, 128 runs (166 atoms): 120 to 967 s each on 16 vCPUs (AMD EPYC, Intel Xeon).", "HSE06 single point, 4 runs (166 atoms): 465 to 1,938 s each on 16 vCPUs (AMD EPYC, Intel Xeon)."]}